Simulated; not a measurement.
{"formula": "HfGe2O6", "space_group": "C2/c", "property": "point defect", "of": {"defect": "F on O's site", "site": ["O", "8f", 0.134, 0.4913, 0.953]}, "method": {"name": "r²SCAN supercell at one k-point, searched from several starting structures in PBEsol, corrected for its size, and set against HSE06's band edges", "program": "VASP 6.6.1, with our DFT code for the band edges and the permittivity, and pydefect 0.10.1 for the correction", "known_error": "Twenty donors' levels were 0.15 eV from measured ones on average, but the seven deeper than 0.1 eV were 0.4 off and the worst 1.4; formation energies were 0.5 eV off for Schottky and Frenkel pairs, nearly all in halides, and a like calculation of neutral oxygen vacancies was 0.8 eV off."}, "notes": ["A charge more negative than −1 would be unusual for this defect, and isn't counted. Its last electrons may be trapped on the host's atoms beside it. Whether a charge more negative than −1 is stable isn't known, since that turns on an energy that this method can't give.", "The remaining notes are on the crystal's structure and ground state.", "The gap in r²SCAN is typically 20 to 30% too narrow, by our tests."], "caution": "Some of these results are doubtful; see the notes after them.", "structure": {"cell": {"a": 10.187, "b": 9.296, "c": 5.649, "beta": 109.46}, "sites": [["Hf", "4e", 0, 0.107, 0.25], ["Ge", "8f", 0.2012, 0.417, 0.2505], ["O", "8f", 0.1147, 0.0627, 0.6298], ["O", "8f", 0.134, 0.4913, 0.953], ["O", "8f", 0.1456, 0.2405, 0.2303]], "relaxed_in": "r²SCAN", "starting_structure": "a calculated one from the Alexandria database"}, "values": {"host_band_gap_eV": 5.96, "stable_charges": [1, -1], "further_charges_may_be_stable": true, "transition_levels": [{"charges": "+1/-1", "above_valence_band_eV": 3.99, "below_conduction_band_eV": 1.98}], "formation_energy_with_fermi_level_at_valence_band_top_eV": {"+1": -2.71, "0": 2.2, "-1": 5.26}, "formation_energy_with_fermi_level_in_mid_gap_eV": 0.27, "growth_for_these_energies": {"favours_the_defect": "most", "chemical_potentials_from_elements_at_0_K_eV": {"F": -3.57, "O": -2.73}, "in_equilibrium_with": ["the phases into which the crystal would decompose, in its place", "elemental Ge", "solid HfGeO₄ from the Materials Project", "solid HfF₄ from the Materials Project"]}}, "ground_state": {"method": "r²SCAN", "program": "our DFT code", "energy_above_hull_meV_per_atom": 63, "magnetic_order": "none"}, "notes_on_the_results": {"notes": ["Charges from +1 to −3 were calculated, in a supercell of 72 atoms whose images lie 10.2 Å apart. There, at one mean-value k-point, away from Γ, VASP relaxed 24 defect structures with PBEsol, and then, with r²SCAN, the best at each charge that the defect held. A relaxation stops, often at its first step in the second functional, once it is predicted to gain under 4 meV more in the first or 8 meV in the second, and that gain is counted. One that runs out of steps may have up to 50 meV left. The size correction (after Kumagai and Oba) uses a static permittivity of 7.5 to 9.1 by axis. Of three sites it is on the one that is lowest at a charge of +1, by 0.01 and 0.52 eV in PBEsol. Its other charges were started only there, and on another site its levels may differ.", "Aligned by the mean electrostatic potential, HSE06's valence-band top lies 0.82 eV below r²SCAN's, and its conduction-band bottom 0.38 eV above r²SCAN's, whose gap is 4.76 eV with the supercell's settings. These values leave out spin–orbit coupling, which hardly changes the ground state's gap. Unless it is said below, a deep level stays put while those edges move, so its depth changes by that edge's shift.", "The level (+1/−1) takes more than one electron at once (negative U), and there the charge 0 lies 0.92 eV higher.", "At a charge of +1, it has 2 Ge at 1.80 to 2.19 Å, where O had 2 Ge at 1.74 Å, and lies 0.3 Å off the site. At a charge of −1, it has 1 Ge at 1.98 Å, 1 Hf at 2.18 Å and 1 O at 2.34 Å, where O had 2 Ge at 1.74 Å (of which 1 Ge is now 3.19 Å away), and lies 2.2 Å off the site, and 2 O atoms have moved 0.6 to 0.8 Å off their sites. At a charge of −2, with one unpaired electron and 53% of the atoms' spin on two Ge, it has 1 Hf at 2.04 Å, 1 Ge at 2.19 Å and 1 O at 2.42 Å, where O had 2 Ge at 1.74 Å (of which 1 Ge is now 3.50 Å away), and lies 2.4 Å off the site, and one O atom has moved 0.8 Å away from the defect's site. At a charge of −3, it has 1 Hf at 2.00 Å and 1 Ge at 2.27 Å, where O had 2 Ge at 1.74 Å (of which 1 Ge is now 3.79 Å away), and lies 2.5 Å off the site, and one O atom has moved 0.9 Å away from the defect's site.", "These energies put the crystal 63 meV per atom above its competing phases of other formulas, so it is taken as level with them, which narrows the chemical potentials' range or fixes them.", "The following capture's numbers are only for information, and aren't settled, since the energy of one of its two charges isn't. At a charge of −2 the defect can capture a hole from the valence-band top, which frees 5.02 eV. The atoms then move, by 4.0 amu^½ Å in mass-weighted distance, and give 1.10 eV to phonons, so the emission peaks at 3.91 eV. Of that relaxation, 0.32 eV is the correction for the cell's size, mostly for the ions' polarisation beyond it. The motion and its forces are only those within the cell. By the forces that set off that motion, the phonons' mean energy is 66 meV, and so the Huang–Rhys factor is 17. That makes the band 0.64 eV wide at half its height in the cold, and 0.69 eV at 300 K. The two states' parabolas cross 3.5 eV up, which is the classical barrier to capture without light. Any error in HSE06's gap passes into these energies.", "These numbers aren't settled, and are only for information. With the Fermi level at the valence-band top, the formation energy came out at 10.28 eV at a charge of −2 and 15.40 eV at −3. Counted from the valence-band top, the runs put the level (−1/−2) at 5.02 eV and the level (−2/−3) at 5.12 eV.", "F₂ and O₂ are taken as no richer than at 1000 K and 1 bar, and all else is at 0 K. With the Fermi level less than 2.71 eV above the valence-band top, or less than 0.70 eV below the conduction-band bottom, its energy is below zero, so it would form until it had pushed the Fermi level back. No growth is in equilibrium with so unstable a crystal. Its own atoms' chemical potentials are on average 0.06 eV higher than those that are used, and one element's may be many times that, which would shift the formation energies, but not the levels.", "At a charge of −1, −2 and −3 it has moved so far that it is really an interstitial beside a vacancy. Only the nearest neighbours are listed, so longer bonds may be left out. HSE06 often makes so wide a gap too narrow, by a few tenths of an eV or, in the widest, by over 2 eV, so levels may lie further from one edge or both than is given, and one just inside the true gap may be missed. The edges' error also passes into the formation energies of charged states, and of those with a shallow or localised carrier."]}, "run_times": {"this_property": ["Our DFT code, r²SCAN single point (18 atoms, 36 k-points): 16 s on 4 vCPUs (Intel Xeon Platinum 8259CL).", "Our DFT code, HSE06 single point (18 atoms, 24 k-points): 44 s on 16 vCPUs (AMD EPYC).", "Our DFT code, r²SCAN single point with band energies (18 atoms, 75 k-points, bands at 4 k-points): 16 s on 4 vCPUs (AMD EPYC).", "Our DFT code, r²SCAN DFPT Γ-point phonons, permittivity and Born charges with their ground state (18 atoms, 36 k-points, further k-points of its own for the field's response): 46 s on 16 vCPUs (AMD EPYC).", "pydefect, finite-size charge corrections, 28 runs: 2 to 4 s each on 4 vCPUs (AMD EPYC), summing to 80 s.", "Its runs, timed or not, include those on the perfect crystal, and any on an element, but not those behind its hull of competing phases."]}}